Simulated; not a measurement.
{"formula": "BaW2TeO9", "space_group": "P2_1", "property": "Seebeck coefficient against doping and temperature", "of": {"carriers": "holes"}, "method": {"name": "Boltzmann equation at a constant relaxation time, on r²SCAN's bands with spin–orbit coupling", "program": "The DFT code and BoltzTraP2 26.3.1", "known_error": "In our only tests with gaps over 1 eV in r²SCAN, on three oxides and TiCoSb, whose gaps reach 2.2 eV, it fell short of all 14 measured coefficients, typically by a third. Our checks add no k-points between the lines that a note describes, so a value can occasionally be off by several times what they show, above all where many bands cross near an edge, as in a supercell."}, "notes": ["Each mass is that of one parabolic band with as many holes and the same conductivity or Seebeck coefficient.", "The values without an axis are for grains of all orientations side by side. In so low a symmetry the axes are the conductivity's principal ones, which are found anew at each doping and temperature.", "While one sign of carrier conducts, the coefficient depends on how the relaxation time changes with energy, and not on its length. The second set of values has scattering in proportion to the density of states, which in doped crystals missed measurements by more, nearly always falling short, and sometimes had the wrong sign.", "Doping only moves the Fermi level in the static crystal's bands, which is crude at 10²¹ per cm³. Phonon drag and polarons are left out, and whether the crystal can be so doped or so heated isn't calculated.", "The remaining notes are on the crystal's structure and ground state.", "A real form can lie above another if it is made at high pressure or temperature. DFT can also misrank two forms, as r²SCAN puts rutile above anatase, and hcp Co above bcc.", "In a wide-gap oxide of Ti, V, Nb, Ta, Mo or W, the gap in r²SCAN is typically 0 to 15% below the measured edge of absorption, by our tests."], "caution": "Some of these results are doubtful; see the notes after them.", "structure": {"cell": {"a": 5.518, "b": 7.471, "c": 8.914, "beta": 90.38}, "sites": [["Ba", "2a", 0.2339, 0, 0.4372], ["W", "2a", 0.2797, 0.5201, 0.2638], ["W", "2a", 0.2777, 0.6985, 0.8243], ["Te", "2a", 0.1231, 0.2588, 0.9134], ["O", "2a", 0.0117, 0.144, 0.7037], ["O", "2a", 0.0399, 0.4813, 0.8289], ["O", "2a", 0.0494, 0.3413, 0.1254], ["O", "2a", 0.2074, 0.6779, 0.0564], ["O", "2a", 0.2123, 0.7195, 0.6314], ["O", "2a", 0.2692, 0.3719, 0.416], ["O", "2a", 0.4668, 0.9047, 0.8562], ["O", "2a", 0.4826, 0.0463, 0.1712], ["O", "2a", 0.478, 0.6844, 0.3334]], "relaxed_in": "r²SCAN", "starting_structure": "a measured one from the Crystallography Open Database"}, "values": {"net_doping_per_cm3": [1e+18, 1e+19, 1e+20, 1e+21], "seebeck_coefficient_microvolt_per_K": {"300 K": [702, 504, 307, 116], "600 K": [762, 564, 365, 168], "900 K": [796, 598, 400, 202]}, "seebeck_coefficient_with_scattering_by_density_of_states_microvolt_per_K": {"300 K": [655, 457, 263, 95], "600 K": [740, 541, 344, 152], "900 K": [779, 581, 382, 186]}, "seebeck_coefficient_by_axis_microvolt_per_K": {"best conducting": {"300 K": [726, 528, 331, 141], "600 K": [776, 578, 380, 179], "900 K": [800, 601, 402, 201]}, "second": {"300 K": [681, 482, 284, 83], "600 K": [741, 543, 345, 150], "900 K": [793, 595, 397, 205]}, "third": {"300 K": [652, 453, 255, 52], "600 K": [721, 522, 324, 132], "900 K": [776, 578, 380, 190]}}, "conductivity_over_relaxation_time_1e18_per_ohm_m_s": {"300 K": [0.005, 0.05, 0.49, 4.0], "600 K": [0.0033, 0.033, 0.33, 2.9], "900 K": [0.0025, 0.025, 0.24, 2.2]}, "conductivity_over_relaxation_time_by_axis_1e18_per_ohm_m_s": {"best conducting": {"300 K": [0.0081, 0.081, 0.8, 7.4], "600 K": [0.0063, 0.063, 0.62, 5.8], "900 K": [0.0049, 0.049, 0.48, 4.5]}, "second": {"300 K": [0.0054, 0.054, 0.52, 3.7], "600 K": [0.0029, 0.029, 0.29, 2.3], "900 K": [0.0021, 0.021, 0.2, 1.8]}, "third": {"300 K": [0.0016, 0.016, 0.15, 0.86], "600 K": [0.00072, 0.0072, 0.069, 0.51], "900 K": [0.00046, 0.0046, 0.045, 0.38]}}, "fermi_level_below_the_valence_band_top_eV": {"300 K": [-0.15, -0.09, -0.03, 0.04], "600 K": [-0.36, -0.25, -0.12, 0.01], "900 K": [-0.59, -0.41, -0.23, -0.04]}, "conductivity_mass_in_electron_masses": {"300 K": [5.6, 5.6, 5.7, 7.1], "600 K": [8.5, 8.5, 8.6, 9.8], "900 K": [11, 11, 12, 13]}, "seebeck_mass_in_electron_masses": {"300 K": [5.0, 5.0, 5.0, 4.3], "600 K": [4.0, 4.0, 4.0, 3.6], "900 K": [3.5, 3.5, 3.5, 3.2]}, "highest_power_factor_over_relaxation_time_1e10_W_per_m_K2_s": {"300 K": 6.7, "600 K": 8.3, "900 K": 9.0}, "doping_at_that_power_factor_per_cm3": {"300 K": 4e+20, "600 K": 8e+20, "900 K": 1e+21}, "seebeck_coefficient_at_that_power_factor_microvolt_per_K": {"300 K": 185, "600 K": 191, "900 K": 202}, "gap_of_these_bands_eV": 3.6}, "ground_state": {"method": "r²SCAN", "program": "dft", "energy_above_hull_meV_per_atom": 8, "magnetic_order": "none"}, "notes_on_the_results": {"notes": ["The holes are so heavy that they may hop rather than move in bands, which the calculation assumes.", "The bands have a gap of 3.60 eV, against a gap of 3.68 eV without spin–orbit coupling.", "Within 0.3 eV of their top, the valence bands have maxima at a point near k = (0.29, 0, 0) (2 valleys), at the zone-boundary point k = (0.5, 0.5, 0) (one valley, in one spin–orbit branch, 0.16 eV lower), at Γ (one valley, 0.17 eV lower), at the zone-boundary point k = (0, 0.5, 0.5) (one valley, in one spin–orbit branch, 0.21 eV lower) and further off at other points. Here k is in the reciprocal axes of the conventional cell. Valleys with a barrier of under 15 meV between them count as one. Where the coupling parts the spins, a valley that is named for a point may lie beside it. Where two bands cross, the interpolation can make the crossing look like a valley.", "The sums count the calculated bands' states within 1.2 eV of the band edges, with BoltzTraP2's limit on the Fermi function's argument (fd._FD_XMAX) set to 60. For the second set, our script finds the mean squared velocity at each energy in bins of 0.005 meV, on up to eight randomly shifted k-meshes.", "BoltzTraP2 interpolated the bands from 990 k-points that symmetry leaves distinct, and misses further points near the edges by about 1 meV. The crystal's lattice planes lie up to 8.9 Å apart, so each k-point near a band edge was put on a line of 16 across the zone, at right angles to those planes. As a check, the sums were repeated with lines of half as many, and with a Fourier series that is smoother from one line to the next, each time with other random shifts. That changes the given tables of Seebeck coefficients and conductivities by 1% or less, with a coefficient's size taken as at least 86 μV/K and at most 500.", "The highest power factor is sought among the dopings of 10¹⁷ to 10²¹ per cm³ that give the coefficient the carriers' own sign, and leave the Fermi level within 0.5 eV of the gap. At 900 K it is still rising at one of those limits.", "The remaining notes are on the crystal's structure and ground state.", "The crystal lies 8 meV per atom above another structure of this formula, in space group Pnma."]}, "run_times": {"this_property": ["r²SCAN+SOC single point with band energies, 3 runs (26 atoms, 24 k-points): from 48 s (bands at 38 k-points) to 2.3 min (bands at 147 k-points) on 16 vCPUs (AMD EPYC), summing to 4.2 min.", "r²SCAN+SOC single point with band energies, 5 runs (26 atoms, 24 k-points): from 4.5 min (bands at 160 k-points) to 8.9 min (bands at 161 k-points) on 16 vCPUs (Intel Xeon), summing to 32 min.", "BoltzTraP2, band interpolation and Boltzmann transport, 3 runs (26 atoms, 52 bands): from 47 s (501 irreducible k-points) to 64 s (990 irreducible k-points) on 4 vCPUs (AMD EPYC), summing to 2.8 min.", "BoltzTraP2, band interpolation and search for valleys (26 atoms, 52 bands, 192 irreducible k-points): 4 s on 4 vCPUs (AMD EPYC).", "Together these used 9.9 vCPU-hours."]}}